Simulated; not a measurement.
{"formula": "SbSe2", "space_group": "C2/m", "property": "band gap", "method": {"name": "HSE06, without phonons or spin–orbit coupling, but for the values that name the coupling", "program": "dft", "known_error": "In our tests on 150 semiconductors to which it gave 1 to 4 eV, HSE06 missed the measured gap by 0.3 eV on average, and was up to about 1 eV too narrow in ionic ones."}, "notes": ["HSE06's band edges were sought on its k-mesh, at points where the ground state's bands lie at or near their edges, and where its own levels pointed to a narrower gap. So a place that symmetry doesn't fix is usually taken from those bands, and is only rough.", "The change that spin–orbit coupling makes to the gap is from HSE06 made self-consistent with it.", "In our tests on 16 gaps under 4 eV, HSE06 with the coupling was 0.2 eV narrower than measured on average, and it can be 1 eV narrower in an ionic crystal.", "Coordinates of k are in the reciprocal axes of the conventional cell."], "caution": "The crystal's structure or ground state is in some doubt; see the notes after the results.", "values": {"band_gap_eV": 1.19, "gap_type": "indirect", "valence_top_at": "near k = (1, 0.25, −0.47)", "conduction_bottom_at": "near k = (0.67, 0, −0.67)", "least_direct_gap_eV": 1.29, "least_direct_gap_at": "near k = (0.89, 0.24, −0.47)", "band_gap_with_spin_orbit_eV": 1.14, "least_direct_gap_with_spin_orbit_eV": 1.24}, "structure": {"cell": {"a": 16.319, "b": 4.06, "c": 12.188, "beta": 125.35}, "sites": [["Sb", "4i", 0.1191, 0, 0.4163], ["Sb", "4i", 0.1879, 0, 0.076], ["Se", "4i", 0.1635, 0, 0.8455], ["Se", "4i", 0.2913, 0, 0.6509], ["Se", "4i", 0.4119, 0, 0.4441], ["Se", "4i", 0.4672, 0, 0.0652]], "relaxed_in": "r²SCAN+rVV10", "starting_structure": "a calculated one from the Alexandria database"}, "ground_state": {"method": "r²SCAN+rVV10", "program": "dft", "energy_above_hull_meV_per_atom": 0, "band_gap_eV": 0.89, "band_gap_with_spin_orbit_eV": 0.85, "magnetic_order": "none"}, "notes_on_the_results": {"notes": ["The remaining notes are on the crystal's structure and ground state.", "Learned potentials relaxed some other structures of this formula and put them higher, and DFT didn't calculate them, so one may still be lower."]}, "run_times": {"this_property": ["HSE06 single point with band energies, 2 runs (12 atoms): 32 s (24 k-points, bands at 4 k-points) and 48 s (54 k-points, bands at 8 k-points) on 16 vCPUs.", "HSE06+SOC single point with band energies (12 atoms, 24 k-points, bands at 4 k-points): 6.1 min on 32 vCPUs (Intel Xeon).", "Together these used 3.6 vCPU-hours."]}}